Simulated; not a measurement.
{"formula": "La2Cu4ZnGe3", "space_group": "P-4m2", "property": "Bader charges", "method": {"name": "r²SCAN, with Bader's analysis of the density", "program": "our DFT code", "known_error": "In our tests on over 100 crystals, our DFT code's and VASP's mean charges of an element differed by 0.01 e in the median, and by about 0.3 e at most, in perchlorates, where our DFT code's match a calculation with all the electrons."}, "notes": ["Sites are numbered by element in the order of the structure's list, and are given only where an element's atoms differ by 0.05 e or more.", "A Bader charge is not an oxidation state: in a salt it's usually smaller, and in an alloy it also counts how the atoms share the space.", "Our own script averages the atoms' charges, and gives any maximum of the density on a bond between two like atoms of a non-metal or metalloid to those atoms.", "Electrons between the atoms, as in an electride, count as an atom's unless the density has a maximum there."], "values": {"mean_charges_e": {"La": 1.54, "Cu": -0.31, "Zn": -0.03, "Ge": -0.6}, "charges_of_unlike_sites_e": {"Cu1": -0.21, "Cu2": -0.19, "Cu3": -0.43, "Ge1": -0.49, "Ge2": -0.65}, "mean_basin_volumes_Å3": {"La": 21.4, "Cu": 15.2, "Zn": 15.8, "Ge": 20.1}}, "structure": {"cell": {"a": 4.229, "c": 10.054}, "sites": [["La", "2g", 0, 0.5, 0.2435], ["Cu", "1a", 0, 0, 0], ["Cu", "1b", 0.5, 0.5, 0], ["Cu", "2g", 0, 0.5, 0.6279], ["Zn", "1c", 0.5, 0.5, 0.5], ["Ge", "1d", 0, 0, 0.5], ["Ge", "2g", 0, 0.5, 0.8697]], "relaxed_in": "r²SCAN", "starting_structure": "a calculated one from the Alexandria database"}, "ground_state": {"method": "r²SCAN", "program": "our DFT code", "energy_above_hull_meV_per_atom": 16, "magnetic_order": "none"}, "run_times": {"this_property": ["Our DFT code, r²SCAN single point with Bader charges (10 atoms, 486 k-points): 61 s on 4 vCPUs (AMD EPYC)."]}}